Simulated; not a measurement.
{"material": "amorphous Si₆₃N₂₇C₁₀ at 2.537 g/cm³", "nominal_atomic_percent": {"C": 10.0, "N": 27.0, "Si": 63.0}, "how_its_cells_were_made": "Learned potentials (NEPs) cooled 6 melts of about 100 atoms (starting temperature 3400 to 3900 K) at 7.4 to 8.5 K/ps, at the stated density. Of several coolings of each, the amorphous one of lowest energy was annealed by the learned potential PET-MAD. The amorphous ones were 2 from NEP89 and 4 from the NEP fitted to PBEsol. VASP, in r²SCAN+rVV10 without spin, then relaxed each glass's atoms at 0 K. Springs hindered gas molecules from forming while it was hot. The density is an input. So fast a quench leaves far more dangling bonds than a real film has, and the composition may really crystallise or unmix.", "cell": "Number 1 of 6. One cell's values scatter about the glass's.", "atoms_in_the_cell": {"C": 10, "N": 26, "Si": 61}, "structure": {"method": "A learned potential's quench, last relaxed in r²SCAN+rVV10 by our DFT code.", "cubic_cell_side_angstrom": 11.288, "positions_angstrom": {"C": [[2.71, 6.24, 9.87], [1.88, 2.56, 7.29], [6.97, 3.18, 0.6], [11.1, 5.97, 11.21], [6.93, 5.28, 9.34], [1.29, 7.14, 4.35], [0.42, 4.34, 2.74], [6.97, 7.06, 7.01], [10.02, 7.52, 6.23], [6.94, 4.38, 8.01]], "N": [[0.98, 9.73, 6.12], [3.75, 5.46, 4.13], [8.78, 8.19, 1.43], [4.17, 2.33, 0.73], [4.39, 3.92, 9.82], [6.56, 4.62, 5.01], [5.47, 3.31, 3.21], [4.0, 7.47, 6.04], [9.39, 6.65, 8.91], [4.37, 5.09, 1.22], [4.25, 3.24, 5.84], [2.27, 5.36, 6.63], [0.3, 4.63, 8.63], [9.26, 4.01, 10.1], [8.83, 1.35, 10.8], [0.71, 7.3, 8.61], [7.53, 9.86, 6.05], [11.08, 1.9, 9.26], [10.26, 6.72, 2.69], [10.45, 9.24, 3.89], [7.21, 8.33, 9.76], [7.95, 7.84, 4.17], [1.87, 0.68, 0.68], [8.17, 5.89, 0.68], [2.07, 3.85, 0.26], [10.91, 2.93, 0.69]], "Si": [[8.85, 11.02, 6.24], [5.85, 11.24, 10.03], [3.25, 9.97, 3.5], [7.77, 4.59, 10.88], [0.55, 4.43, 0.82], [0.33, 11.02, 0.27], [4.63, 8.72, 4.96], [6.0, 10.57, 5.47], [1.11, 7.16, 10.38], [9.69, 10.13, 8.31], [7.18, 1.83, 10.43], [7.07, 3.18, 4.09], [7.25, 7.31, 1.2], [1.57, 10.32, 7.74], [9.12, 11.09, 0.33], [1.82, 11.01, 5.13], [6.1, 10.38, 2.95], [5.25, 4.91, 8.62], [10.24, 3.02, 6.05], [2.94, 10.59, 0.24], [0.08, 0.15, 9.23], [9.33, 8.12, 3.11], [10.29, 5.31, 9.61], [9.87, 10.9, 4.12], [4.93, 1.7, 6.66], [0.08, 1.51, 4.33], [4.01, 7.66, 9.45], [1.58, 5.77, 8.25], [3.39, 4.83, 10.97], [10.49, 2.89, 2.39], [8.13, 2.55, 2.13], [10.05, 2.52, 10.52], [2.7, 0.97, 7.05], [7.91, 9.94, 9.82], [3.33, 9.93, 9.25], [2.56, 3.64, 6.11], [4.9, 4.22, 4.58], [3.96, 6.21, 2.53], [2.78, 6.42, 5.33], [8.12, 1.97, 6.08], [8.2, 0.16, 2.48], [11.22, 5.81, 3.75], [7.4, 5.29, 6.4], [9.77, 5.54, 5.65], [5.04, 7.0, 7.41], [6.35, 7.99, 3.37], [7.66, 6.91, 8.82], [6.92, 2.52, 8.04], [2.15, 7.98, 2.78], [1.72, 3.08, 3.47], [1.35, 8.89, 0.66], [10.4, 7.78, 8.03], [8.05, 8.15, 5.89], [5.81, 8.18, 10.89], [0.29, 2.97, 7.99], [9.71, 6.66, 1.06], [5.2, 10.23, 0.74], [4.23, 2.17, 10.21], [2.46, 2.31, 1.17], [5.26, 3.48, 1.49], [0.09, 8.45, 5.22]]}}, "density": {"method": "It's an input.", "g_per_cm3": 2.54}, "pressure": {"method": "The static pressure at that density, in r²SCAN+rVV10 by our DFT code.", "known_error": "It was within 1.5 GPa of VASP's in 19 films. It depends on the quench, and isn't a prediction of a deposited film's stress.", "gpa": -6.6}, "thermal_conductivity": {"method": "Calculated by the harmonic theory of Allen and Feldman, in r²SCAN+rVV10 without spin, by our plane-wave PAW DFT code. That relaxed the cell's atoms again at its volume, to 0.003 eV/Å, and found its force constants by perturbation theory, at 500 eV and the k-point (¼, ¼, ¼). They were interpolated to 4×4×4 wavevectors. The long-ranged forces of the Born charges are left out in this cell, where the filled and empty levels at that k-point, which may be a defect's, lie within 0.5 eV, and the levels there are smeared by 0.05 eV. A mode's diffusivity sums its couplings to the others by the heat flux, and we gave that sum's delta function a Gaussian's standard deviation of 1.4 meV, which is four spacings of the lower half of the modes. The modes have Bose–Einstein statistics, and the structure is frozen at every temperature. Anharmonicity, the long free paths of sound waves, any electrons' heat and a film's interfaces are left out.", "known_error": "It failed its check, and can read far too low. For 17 films of silicon nitride, silicon and carbon at room temperature, it gave a median 0.7 of the measured value, and 0.4 to 1.0 for eight in ten. It told them apart no better than one constant does. Hydrogenated silicon came out at a third of the measured value, and a bulk diamond-like carbon at under a tenth. Three carbon films read 0.8 to 1.5 at room temperature, and 0.4 to 0.9 at 100 K.", "cautions": ["Some of these results are doubtful; see the notes after them."], "at_300_k_w_per_m_k": 0.83, "along_x_y_and_z_at_300_k_w_per_m_k": [0.856, 0.77, 0.864], "by_temperature_w_per_m_k": {"100 K": 0.404, "150 K": 0.586, "200 K": 0.704, "250 K": 0.78, "300 K": 0.83, "400 K": 0.89, "500 K": 0.922, "600 K": 0.94}, "notes_on_the_results": {"cautions": ["In this cell, halving or doubling the Gaussian changes the value at 100 K by 11%."]}}, "run_times": ["r²SCAN+rVV10 relaxation, perturbation theory and Allen–Feldman sums in our DFT code (97 atoms): 518 s on 16 vCPUs (AMD EPYC)."]}